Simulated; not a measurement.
{"film": "amorphous In–Ga oxide (In:Ga = 2:1)", "defect": "one added H", "method": "Plane-wave PAW DFT in VASP 6.6.1, with the potentials In_d, Ga_d_GW, Zn, O and H, at 450 eV, in a periodic amorphous cell of about 72 metal atoms, made self-consistent at the one k-point (¼, ¼, ¼). Each run begins with a rough one in PBEsol, which in a charged cell gives a BRMIX warning, as it starts from neutral atoms. Every run is a single point at a structure that r²SCAN relaxed in our DFT code, in a cell that a learned potential had quenched. A defect's structure is a minimum from a search about one site. It needn't be the lowest there, nor its charge the stable one. The cell has one defect for about 100 O, and a uniform background cancels any charge. Its O are matched to the perfect film's by the least movement, which also names any vacant site, and a distance from the defect is from the nearest of that site and its H. r²SCAN and LAK are meta-GGAs, and HSE06 is a screened hybrid. A shift is a core electron's binding energy, as XPS sees it, less its element's mean in the perfect cell. An initial-state shift has no hole, and is that of the depth of r²SCAN's 1s level, for the metals too. A shift with the hole comes from the cost in total energy of taking an electron from one atom's O 1s, In 3d, Ga 2p or Zn 2p shell and out of the cell, while the valence electrons relax, without spin, and the atoms and the other core electrons are held. That cost less the 1s level's depth is set against its mean over eight O, or two atoms of that metal, drawn at random from the perfect cell, and the difference is added to the initial-state shift. A defect's cell is aligned with the perfect one on the levels of the half of the atoms that lie furthest from the defect. The atoms described are any hydroxyl's O, the nearest metal to any H on metal and, where electrons are trapped, the nearby metal or pair of metals whose spheres gain most s electrons in r²SCAN. Beside an H, those must also match the metals that hold the electrons in our DFT code. If that leaves no O or no metal, the most changed one is added, which is that within 4 Å whose 1s level the defect moves most, up or down. In, Ga and Zn count as bonded to O within 2.65, 2.35 and 2.5 Å, and to H within 2.45, 2.2 and 2.25, and H to O within 1.3.", "film's_making": "The film is modelled by 8 cubic, periodic and stoichiometric cells of 180 atoms, with no surface and no hydrogen of their own. A learned potential cooled each from a melt, at 10 K/ps from 1,900 to 700 K, at no pressure. r²SCAN relaxed the cells to zero pressure, though a cube keeps a shear stress of about 1 GPa, and aged them: it put a vacancy (neutral, and +2) or a proton at each O, or a hydride beside each metal atom, relaxed, undid that and relaxed again, and kept any form that was over 0.04 eV lower with no O–O or metal–metal bond. A wider search can still find lower ones. A sputtered or ALD film isn't made so, and its structure may differ.", "known_errors": "An initial-state shift can have the wrong sign beside a defect: in our first 450 or so defects, r²SCAN's hole added 0.4 to 1.0 eV at a hydroxyl, and took 0.3 to 1.0 eV from a metal with trapped electrons, 0.2 ± 0.1 from a hydride's metal and 0.1 ± 0.2 from an O beside a vacancy. Beside a charged defect that was alone, with no free carriers, the shifts would be roughly 0.2 eV higher for each positive charge and lower for each negative one, which can be 100% of them, and that isn't added. The few drawn atoms leave the zero of the shifts with a hole unsure by about 0.04 eV, or 8% of a shift of 0.5 eV. In five defects' cells, a cutoff of 600 eV or four k-points moved r²SCAN's shifts by at most 0.01 eV, or 2% of their mean size. Between gases, such shifts were within about 5% of those of PySCF with all electrons, though each metal had only two or three gases. No larger cell was tried, and no second code has repeated a film.", "lab_check": "Against hydroxyls' measured O 1s shifts in eight crystalline hydroxides and oxyhydroxides, r²SCAN's were 14% (0.16 eV) off on average, mostly too small, which passes our bar of 25%. LAK's and HSE06's were 12% off. In amorphous InGaZnO₄, ZnGa₂O₄ and ZnAl₂O₄, seven separations of O 1s from a metal's line, less the same in that metal's own oxide, were 92% (0.23 eV) off in r²SCAN, which misses that bar, though the sources themselves scatter by 0.1 to 0.3 eV. The shifts of metal–metal bonds in GaSe and InSe had the right sign and were 33% too small, but are too few for a test. No shift at a vacancy or a hydride was checked.", "series": "XPS shifts: added H atoms in amorphous In–Ga oxide (In:Ga = 2:1)", "cell": {"name": "cell 5, site 123", "atoms_with_no_defect": "In48 Ga24 O108", "side_Å": 13.2, "film's_density_g/cm³": 6.44}, "charge": "−1", "hydrogen_is": "H on metal", "atoms_within_4_Å_of_the_defect_or_described_below,_by_their_numbers_in_this_cell,_xyz_in_Å": "H 180: 0.00 0.00 0.00; In 20: 1.28 -0.83 -1.23; In 16: -0.57 -1.12 1.56; O 179: 2.53 -0.66 0.45; O 175: 0.39 -2.62 0.36; O 99: 0.01 0.67 -2.67; O 137: -2.25 0.41 1.57; O 107: 0.83 -0.05 2.74; Ga 65: 2.38 0.84 1.53; O 176: -0.09 -2.00 -2.33; O 171: -2.54 0.72 -1.64; O 123: -2.19 -2.17 0.68; Ga 48: -1.09 2.09 -2.11; O 72: -1.07 2.98 -0.47; O 177: 1.57 2.46 1.82; In 8: -3.46 -0.67 -0.23; In 47: -2.60 2.32 0.85; In 46: -1.65 -0.70 -3.14; In 11: -1.20 -3.32 -0.90; O 97: 2.84 0.24 -2.30; In 33: 0.04 1.79 3.38; O 155: -2.68 -2.17 -1.86; O 85: -1.14 3.10 2.24", "about_this_form": ["This form came from a search for H on metal, which usually isn't the lowest at this charge: in r²SCAN a hydroxyl beside a metal–metal bond is often lower.", "The film doesn't go back once this defect is undone, so its changes include a lasting rearrangement."], "atoms": [{"line": "O 1s of atom 107", "is": "the most changed O within 4 Å", "neighbours_(and_how_many_O_each_metal_has)": "In at 2.09 Å (5 O), In at 2.12 Å (5 O), Ga at 2.16 Å (5 O), In at 2.21 Å (5 O)", "from_the_defect_Å": 2.86, "in_the_perfect_film": "In at 2.07 Å (5 O), In at 2.13 Å (6 O), In at 2.17 Å (6 O), Ga at 2.26 Å (5 O)", "moved_from_there_Å": 0.26, "initial-state_shift_in_r²SCAN_eV": 0.37, "of_which_the_change_from_the_perfect_film_eV": 0.41, "shift_with_the_hole_eV": {"r²SCAN": 0.26, "LAK": 0.26, "HSE06": 0.27}}, {"line": "In 3d of atom 20", "is": "the nearest metal to an H on metal", "neighbours": "O at 2.10, 2.11, 2.17, 2.43, 2.44 and 2.55 Å; H at 1.96 Å; nearest metal Ga at 3.20 Å", "from_the_defect_Å": 1.96, "in_the_perfect_film": "O at 2.05, 2.08, 2.13, 2.31, 2.35 and 2.56 Å; nearest metal Ga at 3.24 Å", "moved_from_there_Å": 0.18, "initial-state_shift_in_r²SCAN_eV": 0.01, "of_which_the_change_from_the_perfect_film_eV": -0.13, "shift_with_the_hole_eV": {"r²SCAN": -0.17, "LAK": -0.15, "HSE06": -0.19}}], "other_atoms_within_4_Å": {"columns": "the atom (and its neighbours), its distance from the defect in Å, its initial-state shift in r²SCAN, and the change in that from the perfect film, in eV", "rows": ["In 16 (5 O and 1 H, was 6 O) 2.00 0.00 0.14", "O 179 (In2Ga) 2.65 -0.63 -0.27", "O 175 (In3Ga) 2.67 -0.36 -0.01", "O 99 (In3Ga) 2.75 -0.23 -0.12", "O 137 (In3Ga) 2.78 -0.26 -0.08", "Ga 65 (5 O) 2.95 0.07 0.22", "O 176 (In4) 3.07 -0.44 -0.10", "O 171 (In3Ga) 3.11 -0.17 -0.06", "O 123 (In4) 3.16 -0.42 0.02", "Ga 48 (5 O) 3.17 -0.21 -0.03", "O 72 (In3Ga) 3.20 -0.01 0.00", "O 177 (In3Ga) 3.44 0.08 0.19", "In 8 (7 O) 3.54 -0.05 0.02", "In 47 (6 O) 3.58 -0.18 0.00", "In 46 (7 O) 3.62 -0.33 0.00", "In 11 (6 O) 3.64 -0.45 0.01", "O 97 (In3, was In3Ga) 3.66 -0.05 -0.31", "In 33 (5 O) 3.82 -0.02 0.07", "O 155 (In3Ga) 3.92 -0.58 -0.01", "O 85 (In4) 3.99 -0.29 0.01"]}, "initial-state_shifts_in_r²SCAN_of_the_cell's_108_O": {"mean_change_from_the_perfect_film_of_the_13_within_4_Å_eV": -0.03, "greatest_eV": {"here": 0.93, "at_the_same_sites_in_the_perfect_film": 0.93}, "number_over_+0.8_eV": {"here": 3, "at_the_same_sites_in_the_perfect_film": 5}}, "rough_addition_to_the_shifts_beside_the_defect_if_it_were_alone,_with_no_background_or_free_carriers,_as_a_point_charge_in_the_film's_calculated_static_permittivity_eV": -0.17, "mean_seconds_for_one_hole_on_16_vCPUs,_with_the_last_two_starting_from_r²SCAN's_orbitals": {"the start in PBEsol": 260, "r²SCAN": 419, "LAK": 619, "HSE06": 2567}, "run_times": ["r²SCAN ground state, with core levels and field gradients, in VASP, 2 runs (180 to 181 atoms): 672 to 1,115 s each on 16 vCPUs (AMD EPYC, Intel Xeon).", "single points with a core hole in r²SCAN, then LAK, then HSE06, in VASP, 2 runs (181 atoms): 3,846 to 3,888 s each on 16 vCPUs (AMD EPYC).", "LAK ground state, with core levels and field gradients, in VASP (181 atoms): 633 s on 16 vCPUs (Intel Xeon).", "HSE06 ground state, with core levels and field gradients, in VASP (181 atoms): 3,219 s on 16 vCPUs (AMD EPYC)."]}